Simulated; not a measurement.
{"formula": "C16H20NiO10", "space_group": "P-1", "property": "orbital make-up of the electronic states", "method": {"name": "r²SCAN+rVV10, with Löwdin's projections of the states", "program": "our DFT code", "known_error": "In our tests on 61 crystals, our DFT code and VASP agreed within 0.05 eV on a centre and 1 point on a share nine times in ten, but another choice of orbitals often changes a share by 10 to 60% of itself, and typically moves a centre by 0.1 eV, or by 0.3 for an early metal's d and 0.7 for a metal's p."}, "notes": ["Our DFT code projects the states on free atoms' orbitals, made orthogonal by Löwdin's method, and our own script averages over energy, so counts and shares are approximate.", "A shell's centre is the mean energy of the middle 80% of its filled states, over all its element's atoms, and its marks are the means around their 10% and 90% points. Its count includes its share of the bonds, so a formally empty shell has one too.", "Energies are from the valence-band top, and states are counted down to −12 eV. A shell may have gaps between its marks, so its centre is a mean and needn't be a level. Weight in a distant band can pull a mark far out, and the centre too.", "The shares of the highest filled and the lowest empty state are means over any states that are degenerate with them. Those within 0.3 eV can differ, since a flatter band nearby can outweigh that state.", "The rest of the states lies in shells that aren't named, such as most elements' outer s, or in no orbital, as between the atoms. Most metals' empty p shells aren't projected on, so their neighbours' counts and shares take in part of that weight.", "The remaining notes are on the crystal's structure and ground state.", "Without a U, the gap in r²SCAN+rVV10 of a compound with moments on an open d shell can be several times too narrow.", "r²SCAN+rVV10 can choose the wrong magnetic order, or give one to a crystal that really has none."], "caution": "Some of these results are doubtful; see the notes after them.", "values": {"filled_shells": {"Ni 3d": {"electrons_per_atom": 8.2, "centre_eV": -1.58, "lower_mark_eV": -4.8, "upper_mark_eV": -0.6}, "H 1s": {"electrons_per_atom": 0.6, "centre_eV": -6.95, "lower_mark_eV": -10.0, "upper_mark_eV": -3.5}, "C 2p": {"electrons_per_atom": 2.6, "centre_eV": -5.56, "lower_mark_eV": -9.9, "upper_mark_eV": -1.6}, "O 2p": {"electrons_per_atom": 4.8, "centre_eV": -5.0, "lower_mark_eV": -9.1, "upper_mark_eV": -1.9}}, "shares_within_0.3_eV_of_the_valence_band_top_percent": {"C 2p": 77, "O 2p": 20, "H 1s": 2, "the rest": 1}, "shares_within_0.3_eV_of_the_conduction_band_bottom_percent": {"Ni 3d": 47, "C 2p": 39, "O 2p": 7, "H 1s": 1, "the rest": 6}, "shares_of_the_highest_filled_state_percent": {"C 2p": 82, "O 2p": 16, "H 1s": 1, "the rest": 1}, "shares_of_the_lowest_empty_state_percent": {"C 2p": 88, "H 1s": 1, "the rest": 11}, "other_spins_edge_below_the_valence_band_top_eV": 0.0, "other_spins_edge_above_the_conduction_band_bottom_eV": 0.0, "top_and_bottom_have_opposite_spins": true}, "structure": {"cell": {"a": 4.836, "b": 5.519, "c": 14.979, "alpha": 86.72, "beta": 82.6, "gamma": 85.11}, "sites": [["Ni", "1a", 0, 0, 0], ["H", "2i", 0.0593, 0.6736, 0.4024], ["H", "2i", 0.087, 0.3101, 0.302], ["H", "2i", 0.258, 0.6335, 0.944], ["H", "2i", 0.227, 0.2747, 0.7204], ["H", "2i", 0.2275, 0.3009, 0.8791], ["H", "2i", 0.2821, 0.63, 0.5026], ["H", "2i", 0.346, 0.4603, 0.2283], ["H", "2i", 0.4373, 0.7216, 1.0176], ["H", "2i", 0.4438, 0.0657, 0.876], ["H", "2i", 0.437, 0.4217, 0.3749], ["C", "2i", 0.0768, 0.161, 0.6019], ["C", "2i", 0.0856, 0.9839, 0.5377], ["C", "2i", 0.0755, 0.2662, 0.1619], ["C", "2i", 0.239, 0.1342, 0.6719], ["C", "2i", 0.2356, 0.2933, 0.2407], ["C", "2i", 0.2663, 0.7756, 0.5489], ["C", "2i", 0.4191, 0.9252, 0.6807], ["C", "2i", 0.4306, 0.7448, 0.6188], ["O", "2i", 0.1423, 0.5943, 0.8421], ["O", "2i", 0.1732, 0.1072, 0.1068], ["O", "2i", 0.2506, 0.6862, 0.0062], ["O", "2i", 0.3089, 0.1659, 0.9154], ["O", "2i", 0.4282, 0.0868, 0.2489]], "relaxed_in": "r²SCAN+rVV10", "starting_structure": "a measured one from the Crystallography Open Database"}, "ground_state": {"method": "r²SCAN+rVV10", "program": "our DFT code", "energy_above_hull_meV_per_atom": 151, "magnetic_order": "ferromagnetic", "kind_of_order_is_decided_in_this_method": false}, "notes_on_the_results": {"notes": ["What a shell has below the lowest energy that is counted, as in the 2s bands of N, O and F, is left out, so its count can be short. That limit may run through a band here, so the marks and centres of H 1s may depend on it.", "The remaining notes are on the crystal's structure and ground state.", "Its volume ends 6% smaller than in the measured structure from which it began. The calculation leaves out thermal and zero-point expansion.", "The magnetic order is undecided, since the lowest states are too close to rank with confidence."]}, "run_times": {"this_property": ["Our DFT code, r²SCAN+rVV10 single point with density of states (47 atoms, 90 k-points, 480-point k-mesh for the density of states, spin-polarised): 3.7 min on 16 vCPUs (AMD EPYC)."]}}